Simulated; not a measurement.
{"formula": "MgZn3Se4", "space_group": "I-42m", "property": "point defect", "of": {"defect": "interstitial H"}, "method": {"name": "r²SCAN supercell at one k-point, searched from several starting structures in PBEsol, corrected for its size, and set against HSE06's band edges", "program": "VASP 6.6.1, with our DFT code for the band edges and the permittivity, and pydefect 0.10.1 for the correction", "known_error": "Hydrogen's levels were 0.07 eV from measured ones on average in eight semiconductors; formation energies were 0.5 eV off for Schottky and Frenkel pairs, nearly all in halides, and a like calculation of neutral oxygen vacancies was 0.8 eV off."}, "notes": ["Charges from +1 to −1 were calculated, in a supercell of 48 atoms whose images lie 10.7 Å apart. There, at one mean-value k-point, away from Γ, VASP relaxed ten defect structures with PBEsol, and then, with r²SCAN, the best at each charge that the defect held. A relaxation stops, often at its first step in the second functional, once it is predicted to gain under 4 meV more in the first or 8 meV in the second, and that gain is counted. One that runs out of steps may have up to 50 meV left. The size correction (after Kumagai and Oba) uses a static permittivity of 8.7.", "H₂ is taken as no richer than at 1000 K and 1 bar, and all else is at 0 K.", "Only its likeliest places were calculated, so a lower one may have been missed. Only the nearest neighbours are listed, so longer bonds may be left out. HSE06 often makes so wide a gap too narrow, by a few tenths of an eV or, in the widest, by over 2 eV, so levels may lie further from one edge or both than is given, and one just inside the true gap may be missed. The edges' error also passes into the formation energies of charged states, and of those with a shallow or localised carrier.", "The remaining notes are on the crystal's structure and ground state.", "The gap in r²SCAN is typically 20 to 30% too narrow, by our tests."], "values": {"host_band_gap_eV": 2.68, "stable_charges": [1, -1], "transition_levels": [{"charges": "+1/-1", "above_valence_band_eV": 1.7, "below_conduction_band_eV": 0.98}], "formation_energy_with_fermi_level_at_valence_band_top_eV": {"+1": 0.61, "-1": 4.0}, "formation_energy_with_fermi_level_in_mid_gap_eV": 1.95, "growth_for_these_energies": {"favours_the_defect": "most", "chemical_potentials_from_elements_at_0_K_eV": {"H": -0.71}, "in_equilibrium_with": ["H₂ gas at 1000 K and 1 bar"]}}, "structure": {"cell": {"a": 5.739, "c": 11.464}, "sites": [["Mg", "2a", 0, 0, 0], ["Zn", "2b", 0, 0, 0.5], ["Zn", "4d", 0, 0.5, 0.25], ["Se", "8i", 0.2422, 0.2422, 0.3718]], "relaxed_in": "r²SCAN", "starting_structure": "a calculated one from the Alexandria database"}, "ground_state": {"method": "r²SCAN", "program": "our DFT code", "energy_above_hull_meV_per_atom": 11, "magnetic_order": "none"}, "notes_on_the_results": {"notes": ["Aligned by the mean electrostatic potential, HSE06's valence-band top lies 0.34 eV below r²SCAN's, and its conduction-band bottom 0.16 eV above r²SCAN's, whose gap is 2.18 eV with the supercell's settings. Unless it is said below, a deep level stays put while those edges move, so its depth changes by that edge's shift.", "The level (+1/−1) takes more than one electron at once (negative U), and there the charge 0 lies 0.33 eV higher with its electron self-trapped (and its self-interaction taken out).", "At a charge of +1, it has 1 Se at 1.49 Å. At a charge of −1, it has 1 Zn at 1.65 Å and 1 Mg at 1.93 Å, and one Zn atom has moved 0.8 Å towards it.", "The following capture's numbers are only for information, and aren't settled, since one of its two states is never stable. At a charge of 0 the defect can capture a hole from the valence-band top, which frees 2.03 eV. The atoms then move, by 3.8 amu^½ Å in mass-weighted distance, and give 0.96 eV to phonons, so the emission peaks at 1.07 eV. Of that relaxation, 0.10 eV is the correction for the cell's size, mostly for the ions' polarisation beyond it. The motion and its forces are only those within the cell. By the forces that set off that motion, the phonons' mean energy is 139 meV, and so the Huang–Rhys factor is 6.9. That makes the band 0.86 eV wide at half its height in the cold, and 0.86 eV at 300 K. The two states' parabolas cross 0.29 eV up, which is the classical barrier to capture without light. Any error in HSE06's gap passes into these energies. This capture is at the level (+1/0), 2.03 eV above the valence-band top and 0.65 eV below the conduction-band bottom. That isn't among the levels above, since the state at a charge of 0 misses being stable by 0.33 eV where it comes nearest. In that state the electron traps itself. 38% of its orbital is on one Se, with 21% on one Zn and 13% on one H nearby. The Se's bond to H, of 1.49 Å, lengthens by 0.30 Å, its 2 bonds to Zn, of 2.53 Å, shorten by 0.09 Å, and its bond to Mg, of 2.62 Å, shortens by 0.09 Å. The Se moves 0.21 Å relative to those neighbours.", "With the Fermi level at the valence-band top, the formation energy is 2.64 eV at a charge of 0. By these runs that charge is never stable."]}, "run_times": {"this_property": ["Our DFT code, r²SCAN single point (8 atoms, 75 k-points): 8 s on 4 vCPUs (Intel Xeon 6975P-C).", "Our DFT code, HSE06 single point with band energies (8 atoms, 75 k-points, bands at 1 k-point): 45 s on 16 vCPUs (Intel Xeon).", "Our DFT code, r²SCAN single point with band energies (8 atoms, 5×5×5 k-mesh, bands at 4 k-points): 6 s on 4 vCPUs (Intel Xeon 6975P-C).", "Our DFT code, r²SCAN DFPT Γ-point phonons, permittivity and Born charges with their ground state (8 atoms, 75 k-points, further k-points of its own for the field's response): 2.3 min on 4 vCPUs (Intel Xeon Platinum 8488C).", "pydefect, finite-size charge corrections, 14 runs: 2 to 3 s each on 4 vCPUs (Intel Xeon), summing to 29 s.", "Its runs, timed or not, include those on the perfect crystal, and any on an element, but not those behind its hull of competing phases."]}}